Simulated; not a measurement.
{"formula": "Li2RhF6", "space_group": "P4_2/mnm", "property": "band gap", "method": {"name": "HSE06, without phonons or spin–orbit coupling", "program": "dft", "known_error": "In our one test on a magnet of a 4d or 5d metal HSE06's gap was about 2 eV wider than the measured one, and in 44 magnetic insulators of 3d metals it missed by 0.7 eV on average."}, "notes": ["The least direct gap is taken within one spin.", "An atomic sphere holds only a third to three quarters of a 4d or 5d ion's spin.", "The remaining notes are on the crystal's structure and ground state.", "r²SCAN can choose the wrong magnetic order, or give one to a crystal that really has none."], "caution": "The crystal's structure or ground state is in some doubt; see the notes after the results.", "structure": {"cell": {"a": 4.609, "c": 9.041}, "sites": [["Li", "4e", 0, 0, 0.3335], ["Rh", "2a", 0, 0, 0], ["F", "4f", 0.2917, 0.2917, 0], ["F", "8j", 0.3042, 0.3042, 0.3401]], "relaxed_in": "r²SCAN", "starting_structure": "a measured one from the Crystallography Open Database"}, "values": {"band_gap_eV": 2.15, "gap_type": "indirect, but nearly direct", "valence_top_at": "Z", "conduction_bottom_at": "Γ", "least_direct_gap_eV": 2.16, "least_direct_gap_at": "Γ", "sizes_of_the_largest_moments_within_atomic_spheres_μB": {"Rh": 0.62}}, "ground_state": {"method": "r²SCAN", "program": "dft", "energy_above_hull_meV_per_atom": 0, "band_gap_eV": 0.29, "magnetic_order": "ferromagnetic", "kind_of_order_is_decided_in_this_method": false}, "notes_on_the_results": {"notes": ["Both edges belong to the minority spin.", "The remaining notes are on the crystal's structure and ground state.", "The magnetic order is undecided, since the lowest states are too close to rank with confidence.", "The gap depends on the order: in r²SCAN and on the same k-points, another state, with opposed spins and no net moment, has a gap that is 0.16 eV wider.", "The ground state leaves out spin–orbit coupling, which is strong on Rh, and can change or remove the moments, and with them the order and any gap."]}, "run_times": {"this_property": ["HSE06 single point with band energies, 2 runs (18 atoms, 75 k-points, bands at 5 k-points, spin-polarised): 51 to 52 s each on 16 vCPUs (AMD EPYC)."]}}